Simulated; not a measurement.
{"formula": "KLuW2O8", "space_group": "C2/c", "property": "the electronic and static permittivities, Born charges and optical vibrations at Γ", "method": {"name": "the dielectric response, starting from the crystal as relaxed in r²SCANh", "program": "our DFT code", "run_in": "r²SCANh", "by_quantity": ["birefringence: r²SCANh, of the electrons alone, at long wavelengths; in size", "refractive index: r²SCANh, of the electrons alone, at long wavelengths"], "in_general": "Perturbation theory gives the electronic permittivity and, except in most magnets, the Born charges. Where it can't take the ground state's functional, another stands in. Harmonic vibrations give the ions' part. Against measurements, r²SCAN's electronic permittivity was typically 5% off (HSE06's 2%), at worst 31% high or 66% low, and the top frequency 3%. Across 120 crystals, r²SCAN's static permittivity was typically 4% off below 20, and 21% above. Our DFT code gives the electrons' response and force constants. A repeat uses VASP. Our own scripts take slopes where runs give only forces or Berry phases, impose symmetry and sum rules, find the modes, and apply Gonze and Lee's formulas.", "caveats": ["Our DFT code calculated the response to a field and the vibrations at Γ by perturbation theory in r²SCANh, for the relaxed crystal. The force constants come from a coarser k-mesh than usual, and are corrected by the change that r²SCAN shows between the two. The field's k-mesh was a little too coarse. So the response is corrected by two thirds of the change that r²SCAN shows from that mesh to a converged one, since HSE06's electronic permittivity changed by about that share in our tests.", "Those differ slightly, which adds to the error of any difference between the runs, and can by itself fail a check."]}, "structure": {"cell": {"a": 10.608, "b": 10.232, "c": 7.475, "beta": 130.85}, "sites": [["K", "4e", 0, 0.2012, 0.25], ["Lu", "4e", 0, 0.7731, 0.25], ["W", "8f", 0.1977, 0.4993, 0.2354], ["O", "8f", 0.022, 0.3907, 0.9671], ["O", "8f", 0.1262, 0.0846, 0.6894], ["O", "8f", 0.1918, 0.424, 0.4444], ["O", "8f", 0.2206, 0.1571, 0.1216]], "relaxed_in": "r²SCANh", "starting_structure": "a measured one from the Crystallography Open Database"}, "values": {"electronic_permittivity": 3.96, "static_permittivity": 12.6, "refractive_index": 1.989, "birefringence": 0.075, "lowest_optical_vibration_at_Γ_in_cm⁻¹": 63, "highest_vibration_at_Γ_without_the_longitudinal_shift_in_cm⁻¹": 961, "highest_vibration_at_Γ_with_the_longitudinal_shift_in_cm⁻¹": 963}, "notes_on_the_results": {"notes": ["Our DFT code calculated the response to a field and the vibrations at Γ by perturbation theory in r²SCANh, for the relaxed crystal. The force constants come from a coarser k-mesh than usual, and are corrected by the change that r²SCAN shows between the two. The field's k-mesh was a little too coarse. So the response is corrected by two thirds of the change that r²SCAN shows from that mesh to a converged one, since HSE06's electronic permittivity changed by about that share in our tests. Uncorrected, its mean is 3.91.", "Electronic permittivity ε∞, with the ions held: 3.80 along b, and from 3.97 to 4.10 in the plane of a and c, with a mean of 3.96. Well below the gap and above the vibrations, the mean gives a refractive index of 1.989, and the birefringence is 0.075.", "Born charges in e, as means over directions, with their range over an element's sites: K +1.24, Lu +4.59, W +5.86, O −2.40 to −2.06.", "Static permittivity, with the ions free and the cell held: 11.2 along b, and from 11.6 to 15.0 in the plane of a and c, with a mean of 12.6. Of the 8.66 that the ions add to the mean, 1.33 comes from the vibration at 269 cm⁻¹ (kinetic energy 86% O and 13% W), 1.04 from that at 157 cm⁻¹ (48% K, 23% W, 15% Lu and 13% O) and 0.76 from that at 144 cm⁻¹ (70% K, 13% W and 11% Lu). The lowest vibration that adds 0.1 or more is at 103 cm⁻¹ (49% W, 38% Lu and 10% O), and adds 0.20. The polar vibrations' mean frequency, weighted by what each adds and taken over inverse squares, is 185 cm⁻¹.", "Optical vibrations at Γ, without the longitudinal shift, run from 63 to 961 cm⁻¹, and number 69. The lowest one's kinetic energy is 57% Lu and 35% W, and the highest one's 97% O. With the field that a long polar wave brings, the highest frequency in any direction is 963 cm⁻¹."]}, "run_times": {"this_calculation": ["Our DFT code, r²SCANh DFPT Γ-point phonons with their ground state (24 atoms, 16 k-points): 42 min on 16 vCPUs (AMD EPYC).", "Our DFT code, r²SCAN DFPT Γ-point phonons with their ground state, 2 runs (24 atoms): 43 s (16 k-points) and 52 s (3×3×3 k-mesh) on 16 vCPUs (AMD EPYC).", "Our DFT code, r²SCANh single point (24 atoms, 2×2×2 k-mesh): 13 s on 16 vCPUs (AMD EPYC).", "Our DFT code, r²SCANh DFPT permittivity and Born charges with their ground state (24 atoms, 2×2×2 k-mesh): 7.2 min on 16 vCPUs (Intel Xeon).", "Our DFT code, r²SCAN DFPT permittivity and Born charges with their ground state (24 atoms, 2×2×2 k-mesh): 53 s on 16 vCPUs (AMD EPYC).", "Our DFT code, r²SCAN DFPT permittivity and Born charges with their ground state (24 atoms, 3×3×3 k-mesh, further k-points of its own for the field's response): 21 s on 16 vCPUs (Intel Xeon).", "Together these used 14 vCPU-hours."]}}